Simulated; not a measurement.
{"formula": "BaSrCuGeSi2", "space_group": "Fmmm", "property": "phonon-limited electrical resistivity", "method": {"name": "Harmonic phonons and their coupling to the electrons by linear response in r²SCAN, without spin–orbit coupling, and then the Boltzmann equation, whose result our own script scales to the converged plasma energy", "program": "dft", "known_error": "In our tests it gave 0.35 to 1.6 times the measured resistivities of 37 compounds, and typically 0.85 times."}, "notes": ["Ba and Sr are ordered here on sites with like surroundings, over which a real sample may mix them at random. The resistivity is the ordered model's. Scattering by disorder is left out, and can far outweigh the phonons', so the disordered alloy's may be many times higher.", "The mesh of phonons stands for a supercell 14 Å wide. The electrons' smearing of 0.4 eV, with which the phonons were calculated, can hide a weak charge-density wave. For the sums over the Fermi surface, the phonons and their coupling were interpolated onto a much denser mesh.", "The resistivity that is given without an axis is the inverse of the conductivity's mean over directions, the mean free path is a mean too, and the plasma energy a root mean square.", "In our tests on 20 superconductors, λ in r²SCAN was typically 1.5 times the value inferred from experiment."], "caution": "Some of these results are doubtful; see the notes after them.", "structure": {"cell": {"a": 8.385, "b": 9.742, "c": 14.378}, "sites": [["Ba", "8h", 0, 0.244, 0], ["Sr", "8f", 0.25, 0.25, 0.25], ["Cu", "8i", 0, 0, 0.3368], ["Ge", "8i", 0, 0, 0.1702], ["Si", "16n", 0.245, 0, 0.4162]], "relaxed_in": "r²SCAN", "starting_structure": "a calculated one from the Open Quantum Materials Database"}, "values": {"resistivity_300K_microohm_cm": 66, "resistivity_by_axis_300K_microohm_cm": {"a": 54, "b": 120, "c": 53}, "resistivity_rise_300K_percent_per_K": 0.37, "resistivity_77K_microohm_cm": 9.5, "resistivity_of_8nm_wire_along_best_of_three_axes_300K_microohm_cm": 110, "current_weighted_mean_free_path_300K_nm": 12, "drude_lifetime_300K_fs": 28, "electronic_thermal_conductivity_by_wiedemann_franz_300K_W_per_m_K": 11, "plasma_energy_eV": 1.6, "plasma_energy_by_axis_eV": {"a": 1.8, "b": 1.2, "c": 1.8}, "root_mean_square_fermi_speed_1e6_m_per_s": 0.42, "states_of_both_spins_at_fermi_level_per_eV_per_atom": 0.14, "electron_phonon_coupling_lambda": 0.15, "transport_electron_phonon_coupling": 0.16, "phonon_energy_below_which_half_of_the_transport_coupling_lies_meV": 22, "phonon_energy_below_which_half_of_the_resistivity_at_77K_lies_meV": 13}, "ground_state": {"method": "r²SCAN", "program": "dft", "energy_above_hull_meV_per_atom": 13, "magnetic_order": "none"}, "notes_on_the_results": {"notes": ["In μΩ cm, the resistivity is 1207 times the transport coupling, λ_tr, over the square of the plasma energy in eV, times 0.94 for how fully 300 K excites the phonons, and times 0.97 for the rest: the current favours the states that scatter least, and the bands change within kT of the Fermi level. The rise with temperature and the value at 77 K are by Ziman's formula, which at 77 K lay 10 to 80% above the full Boltzmann equation in our tests.", "The wire is a square one along c, the best of three directions at right angles, whose walls scatter every electron diffusely. Wires in other directions may differ: in our two tests on cubic metals, they gave up to 7% more in NiAl, and about twice as much in ReO₃.", "The mean free path isn't scaled to the converged plasma energy, and its convergence with the mesh for the Fermi surface wasn't checked. With an eighth of the points on the mesh for the Fermi surface, the resistivity comes out 2% higher, and changes by up to 2% along single directions, and the wire's differs by 1%. The full mesh's density of states is within 3% of the converged one. The phonons' own mesh wasn't refined. The phonons were calculated directly at none of the wavevectors that would double the primitive cell, so an instability there could be missed."]}, "run_times": {"this_property": ["r²SCAN single point, 2 runs (12 atoms): 9 s (32 k-points) and 25 s (288 k-points) on 4 vCPUs (Intel Xeon).", "r²SCAN relaxation (12 atoms, 147 k-points, 3 steps): 10 s on 16 vCPUs (Intel Xeon).", "r²SCAN DFPT electron–phonon coupling with its ground state, Boltzmann resistivity and Eliashberg equations (12 atoms, 72 k-points, 9-point q-mesh, 1,944-point fine k- and q-mesh): 1.8 h on 60 vCPUs (Intel Xeon).", "Together these used 106 vCPU-hours."]}}